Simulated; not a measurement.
{"formula": "MgMo2Ir3", "space_group": "P4/mmm", "property": "relaxed structure and formation energy", "method": {"name": "r²SCAN", "program": "dft", "known_error": "On alloys and other crystals with few anions or none in our tests, it missed measured formation enthalpies by 0.05 eV per atom and volumes by 1.5% on average. Its competing phases and elements may have used any of our builds. Put on one zero, their energies agreed within 0.13 meV per atom in nine of ten, but about one magnetic run in fifty ended in another state."}, "notes": ["A learned potential took the relaxation's first steps, and DFT finished it. No distortion of lower symmetry was looked for, except any that an order of spins or orbitals brings, so the crystal may be unstable against one.", "The values with spin–orbit coupling rest on a further run, with no atom moved. All the others leave it out.", "The hull is built from a list of measured and predicted phases of these elements, in the same method. Most of those were relaxed by a learned potential and then loosely by DFT, which in a few left the potential's cell as it was.", "In our tests the cohesive energies of 22 transition metals missed by 0.4 eV per atom on average, and a compound carries its elements' errors in proportion.", "The states at the Fermi level are averaged over about 0.1 eV.", "A label such as Ir1 counts that element's sites, in the structure's order.", "The formation energy is relative to hcp Mg, bcc Mo and fcc Ir.", "Our list of phases has no other structure of this formula, so none was compared."], "values": {"formation_energy_eV_per_atom": -0.342, "energy_above_hull_meV_per_atom": 19, "cohesive_energy_eV_per_atom": 6.07, "band_gap_eV": 0.0, "states_at_fermi_level_per_eV_per_atom": 0.59, "unenhanced_sommerfeld_coefficient_mJ_per_K2_per_mol_of_atoms": 1.39, "density_g_per_cm3": 14.78, "volume_Å3_per_atom": 14.84, "magnetic_order": "none", "formation_energy_with_spin_orbit_eV_per_atom": -0.336, "band_gap_with_spin_orbit_eV": 0.0, "states_at_fermi_level_with_spin_orbit_per_eV_per_atom": 0.61, "dimensions_of_bonding": 3, "is_polar": false, "nearest_neighbours_Å": {"Mo–Ir": 2.67, "Mg–Ir": 2.76}, "neighbours": {"Mg": "8 Ir at 2.76 Å and 4 Mg at 2.82 Å [cuboctahedron]", "Mo": "8 Ir (4 at 2.67 and 4 at 2.77 Å) and 4 Mo at 2.82 Å [cuboctahedron]", "Ir1": "8 Mo at 2.77 Å and 4 Ir at 2.82 Å [cuboctahedron]", "Ir2": "4 Mo at 2.67 Å, 4 Mg at 2.76 Å and 4 Ir at 2.82 Å [cuboctahedron]"}, "shortest_distances_of_other_pairs_Å": {"Mg–Mo": 3.69}, "lowest_mixture_of_other_formulas": [{"formula": "MgMoIr2", "space_group": "P4/mmm", "share_of_atoms": 0.667, "formation_energy_eV_per_atom": -0.371, "structure_is_from": "Alexandria"}, {"formula": "MoIr", "space_group": "Pmma", "share_of_atoms": 0.333, "formation_energy_eV_per_atom": -0.34, "structure_is_from": "the Materials Project"}], "energy_above_that_mixture_meV_per_atom": 19}, "structure": {"cell": {"a": 2.815, "c": 11.238}, "sites": [["Mg", "1a", 0, 0, 0], ["Mo", "2g", 0, 0, 0.3285], ["Ir", "1d", 0.5, 0.5, 0.5], ["Ir", "2h", 0.5, 0.5, 0.1699]], "relaxed_in": "r²SCAN", "before_relaxation": {"source": "a calculated one from the Alexandria database", "space_group": "P4/mmm", "cell": {"a": 2.827, "c": 11.395}, "sites": [["Mg", "1a", 0, 0, 0], ["Mo", "2g", 0, 0, 0.3293], ["Ir", "1d", 0.5, 0.5, 0.5], ["Ir", "2h", 0.5, 0.5, 0.1707]]}}, "notes_on_the_results": {"notes": ["No lower state came from starting with parallel or opposed spins."]}, "run_times": {"relaxation_and_ground_state": ["The learned potential PET-MAD, first guess at the structure, which DFT may not use (6 atoms): 14 s on 4 vCPUs (AMD EPYC).", "r²SCAN single point, 12 runs: from 7 s (6 atoms, 392 k-points, light settings) to 29 s (12 atoms, 200 k-points, spin-polarised, light settings) on 4 vCPUs (AMD EPYC), summing to 3.0 min.", "r²SCAN relaxation (6 atoms, 400 k-points, 5 steps): 16 s on 4 vCPUs (AMD EPYC).", "r²SCAN relaxation (6 atoms, 972 k-points, 4 steps): 9 s on 16 vCPUs (AMD EPYC).", "r²SCAN single point with band energies (6 atoms, 484 k-points, bands at 241 k-points): 17 s on 4 vCPUs (AMD EPYC).", "r²SCAN single point with density of states (6 atoms, 200 k-points, 1,600-point k-mesh for the density of states): 13 s on 4 vCPUs (AMD EPYC).", "r²SCAN+SOC single point with density of states (6 atoms, 200 k-points, 1,600-point k-mesh for the density of states): 15 s on 16 vCPUs (AMD EPYC).", "Together these used 23 vCPU-minutes."]}}